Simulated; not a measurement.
{"formula": "Li2YScAg2In2", "space_group": "P-4m2", "property": "optical response and colour of a metal", "method": {"name": "r²SCAN", "program": "dft", "known_error": "In our tests on 21 metals, its reflectance near 633 nm missed the measured one by 4 percentage points in the median, but by 19 to 28 in copper, TiN and AuAl₂, and in an earlier test by 38 in VN."}, "notes": ["The spectrum is that of independent particles, without local fields or spin–orbit coupling. The free electrons' damping isn't calculated, but taken as 0.1 eV. The transitions between bands are smeared by 0.1 eV, and their lifetimes, which would smooth peaks and dips, are left out.", "A reflectance is a flat surface's at normal incidence, and the colour is that of its mirror reflection in daylight. They and ε are means over polarisations. The film is free-standing and has that mean ε, and the sunlight is AM1.5G. The sphere is far smaller than the wavelength, and a value for a range is a mean over photon energy. The dip is the lowest clear local minimum from 390 to 750 nm, and its place is only rough.", "r²SCAN puts the filled d bands of Ag too high, so any transitions from them begin too low, in a true metal by some tenths of an eV.", "The lowest plasmon is taken as the first energy at which ε₁ rises through zero with an ε₂ under 2, or under 5 if that zero is sharp. The strongest peak of energy loss can lie far higher. Over 8 eV ε₁ often grazes zero, so the plasmon can be many eV wide, and another zero could have counted. Its energy hasn't been tested against measurement."], "caution": "The crystal's structure or ground state is in some doubt; see the notes after the results.", "structure": {"cell": {"a": 4.778, "c": 6.771}, "sites": [["Li", "2g", 0, 0.5, 0.2631], ["Y", "1a", 0, 0, 0], ["Sc", "1c", 0.5, 0.5, 0.5], ["Ag", "2g", 0, 0.5, 0.7382], ["In", "1b", 0.5, 0.5, 0], ["In", "1d", 0, 0, 0.5]], "relaxed_in": "r²SCAN", "starting_structure": "a calculated one from the Open Quantum Materials Database"}, "values": {"unscreened_plasma_energy_of_free_electrons_eV": 1.53, "polarisation_of_plasmon_and_onset": "none, as they are those of the mean ε", "lowest_plasmon_eV": 12.26, "interband_onset_eV": null, "reflectance_percent": {"450 nm": 46, "550 nm": 47, "633 nm": 48, "650 nm": 48}, "permittivity_at_633_nm": {"ε1": 7.5, "ε2": 18}, "dip_in_reflectance": {"wavelength_nm": 510, "reflectance_percent": 43}, "interband_ε2": {"0.5 eV": 1.4, "0.75 eV": 21, "1 eV": 25, "1.25 eV": 23, "1.5 eV": 22, "2 eV": 18, "3 eV": 16, "5 eV": 8.3}, "colour_CIELAB": {"L*": 74, "a*": 2, "b*": 1, "C*": 3}, "sunlight_absorbed_by_an_opaque_piece_percent": 51, "daylight_through_a_10_nm_film_percent": 27, "width_of_hyperbolic_range_eV": 0.0, "absorption_of_a_small_sphere_in_water_um2_per_um3": {"400 to 700 nm": 12, "700 to 1350 nm": 4.2}, "mean_interband_ε2_from_800_to_2500_nm": 20}, "ground_state": {"method": "r²SCAN", "program": "dft", "energy_above_hull_meV_per_atom": 6, "magnetic_order": "none"}, "notes_on_the_results": {"notes": ["The mean ε₁ first rises through zero at 0.27 eV, but with an ε₂ of 13 that is too damped to count as a plasmon. The lowest zero that is sharp, or has little loss, is the plasmon at 12.26 eV.", "Up to 8 eV, the mean ε₂ of the transitions between bands has local peaks of 27 at 0.9 eV and 18 at 3.7 eV. It is already over 1 at 0.3 eV, the lowest energy that is looked at, so no onset is given. A clear window, in which it stays under 1 just above the plasmon, is looked for only where the plasmon lies under 5 eV.", "The absorption of a small sphere of it in water has no strong, clear peak between 0.5 and 5 eV, but rises to 60 μm² per μm³ by 5 eV. The sphere's plasmon needs ε₁ near −3.5 and a small ε₂.", "The remaining notes are on the crystal's structure and ground state.", "The ground state's bands, in r²SCAN, touch or overlap only slightly, and that functional can close a real gap."]}, "run_times": {"this_property": ["r²SCAN single point with independent-particle optics (8 atoms, 392 k-points, 196-point k-mesh for the optics, 103 bands, k·p interpolation between the k-points): 27 s on 4 vCPUs (AMD EPYC)."]}}